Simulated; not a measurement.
{"formula": "Co5Zn2SiB2", "space_group": "P4/mbm", "property": "optical response and colour of a metal", "method": {"name": "r²SCAN", "program": "dft", "known_error": "In our tests on 21 metals, its reflectance near 633 nm missed the measured one by 4 percentage points in the median, but by 19 to 28 in copper, TiN and AuAl₂, and in an earlier test by 38 in VN."}, "notes": ["The spectrum is that of independent particles, without local fields or spin–orbit coupling. The free electrons' damping isn't calculated, but taken as 0.1 eV. The transitions between bands are smeared by 0.1 eV, and their lifetimes, which would smooth peaks and dips, are left out.", "A reflectance is a flat surface's at normal incidence, and the colour is that of its mirror reflection in daylight. They and ε are means over polarisations. The film is free-standing and has that mean ε, and the sunlight is AM1.5G. The sphere is far smaller than the wavelength, and a value for a range is a mean over photon energy.", "The lowest plasmon is taken as the first energy at which ε₁ rises through zero with an ε₂ under 2, or under 5 if that zero is sharp. The strongest peak of energy loss can lie far higher. Over 8 eV ε₁ often grazes zero, so the plasmon can be many eV wide, and another zero could have counted. Its energy hasn't been tested against measurement.", "The remaining notes are on the crystal's structure and ground state.", "r²SCAN puts the magnetic metals Cr, Fe and Co too low in energy beside many of their compounds, so one that has been made can seem unstable, most of all where that element is among its competing phases."], "values": {"unscreened_plasma_energy_of_free_electrons_eV": 2.8, "least_unscreened_plasma_energy_over_polarisations_eV": 2.39, "polarisation_of_plasmon_and_onset": "along c", "lowest_plasmon_eV": 17.85, "interband_onset_eV": null, "reflectance_percent": {"450 nm": 41, "550 nm": 47, "633 nm": 53, "650 nm": 54}, "permittivity_at_633_nm": {"ε1": -1.6, "ε2": 17}, "interband_ε2": {"0.5 eV": 55, "0.75 eV": 39, "1 eV": 31, "1.25 eV": 32, "1.5 eV": 27, "2 eV": 17, "3 eV": 9.4, "5 eV": 8.1}, "plasmonic_quality_−ε1/ε2_at_633_nm": 0.09, "colour_CIELAB": {"L*": 75, "a*": 4, "b*": 8, "C*": 9}, "sunlight_absorbed_by_an_opaque_piece_percent": 46, "daylight_through_a_10_nm_film_percent": 32, "width_of_hyperbolic_range_eV": 0.0, "absorption_of_a_small_sphere_in_water_um2_per_um3": {"400 to 700 nm": 19, "700 to 1350 nm": 5.1}, "mean_interband_ε2_from_800_to_2500_nm": 35}, "structure": {"cell": {"a": 8.584, "c": 2.656}, "sites": [["Co", "2c", 0, 0.5, 0.5], ["Co", "8j", 0.0706, 0.2111, 0.5], ["Zn", "4g", 0.1755, 0.6755, 0], ["Si", "2a", 0, 0, 0], ["B", "4g", 0.3755, 0.8755, 0]], "relaxed_in": "r²SCAN", "starting_structure": "a calculated one from the Alexandria database"}, "ground_state": {"method": "r²SCAN", "program": "dft", "energy_above_hull_meV_per_atom": 31, "magnetic_order": "none"}, "notes_on_the_results": {"notes": ["The free electrons' plasma energy is 2.80 eV (2.4 across c and 3.5 along c). The plasmon is given for light polarised along c, where the crystal conducts best. That polarisation's ε₁ first rises through zero at 0.64 eV, but with an ε₂ of 39 that is too damped to count as a plasmon. The lowest zero that is sharp, or has little loss, is the plasmon at 17.85 eV.", "Up to 8 eV, the mean ε₂ of the transitions between bands has a local peak of 10 at 6.5 eV. For light polarised along c, the ε₂ of the transitions between bands is already over 1 at 0.3 eV, the lowest energy that is looked at, so no onset is given. A clear window, in which it stays under 1 just above the plasmon, is looked for only where the plasmon lies under 5 eV.", "At 633 nm, depending on the polarisation, it reflects 52% across c and 56% along c, a contrast of 5 points by the unrounded values.", "The absorption of a small sphere of it in water has no strong, clear peak between 0.5 and 5 eV, but rises to 40 μm² per μm³ by 5 eV. The sphere's plasmon needs ε₁ near −3.5 and a small ε₂.", "From 7.24 eV to 8 eV, the highest that is looked at, ε₁ is negative for one polarisation and positive for another, and that is the widest of several such stretches. But to count as hyperbolic it has to be larger in size than ε₂ in both, and no such range is 0.05 eV wide. Within that stretch it comes nearest at 7.72 eV, where ε is −1.5 + 7.1i across c and 2.0 + 8.0i along c."]}, "run_times": {"this_property": ["r²SCAN single point with independent-particle optics (20 atoms, 288 k-points, 72-point k-mesh for the optics, 237 bands, k·p interpolation between the k-points): 2.9 min on 4 vCPUs (AMD EPYC)."]}}